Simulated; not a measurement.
{"formula": "C26H30Co2N16O6", "space_group": "P-1", "property": "band gap", "method": {"name": "HSE06, without phonons or spin–orbit coupling", "program": "dft", "known_error": "In our tests on 44 magnetic insulators of 3d metals, HSE06 missed the measured gap, mostly an edge of absorption, by 0.7 eV on average, and was usually too wide."}, "notes": ["The least direct gap is taken within one spin.", "HSE06's band edges were sought on its k-mesh, at points where the ground state's bands lie at or near their edges, and where its own levels pointed to a narrower gap. So a place that symmetry doesn't fix is usually taken from those bands, and is only rough.", "Coordinates of k are in the reciprocal axes of the conventional cell.", "The remaining notes are on the crystal's structure and ground state.", "r²SCAN makes azides too stable beside N₂. So an azide can seem stable though the real one would release energy by giving off N₂.", "r²SCAN+rVV10 can choose the wrong magnetic order, or give one to a crystal that really has none."], "caution": "The crystal's structure or ground state is in some doubt; see the notes after the results.", "values": {"band_gap_eV": 2.08, "gap_type": "indirect, but nearly direct", "valence_top_at": "zone-boundary point k = (0, 0.5, −0.5)", "conduction_bottom_at": "near k = (0.37, −0.67, 0.44)", "least_direct_gap_eV": 2.11, "least_direct_gap_at": "zone-boundary point k = (0, 0.5, −0.5)"}, "structure": {"cell": {"a": 6.299, "b": 11.83, "c": 11.893, "alpha": 113.8, "beta": 92.69, "gamma": 106.19}, "sites": [["Co", "1a", 0, 0, 0], ["Co", "1d", 0.5, 0, 0], ["C", "2i", 0.007, 0.2378, 0.4498], ["C", "2i", 0.1819, 0.9971, 0.611], ["C", "2i", 0.2321, 0.8332, 0.42], ["C", "2i", 0.2211, 0.3079, 0.8228], ["C", "2i", 0.2774, 0.4055, 0.7839], ["C", "2i", 0.3347, 0.1774, 0.9238], ["C", "2i", 0.3406, 0.5382, 0.1356], ["C", "2i", 0.3634, 0.5405, 0.4395], ["C", "2i", 0.3884, 0.6371, 0.098], ["C", "2i", 0.3849, 0.5817, 0.5678], ["C", "2i", 0.39, 0.2852, 0.8824], ["C", "2i", 0.4526, 0.4102, 0.2315], ["C", "2i", 0.4788, 0.4585, 0.3709], ["O", "2i", 0.1353, 0.1383, 0.9382], ["O", "2i", 0.2075, 0.7216, 0.3406], ["O", "2i", 0.4946, 0.1383, 0.9394], ["N", "2i", 0.0907, 0.6568, 0.83], ["N", "2i", 0.1332, 0.8627, 0.5203], ["N", "2i", 0.1333, 0.7674, 0.8575], ["N", "2i", 0.1797, 0.881, 0.8839], ["N", "2i", 0.3045, 0.0781, 0.1305], ["N", "2i", 0.3311, 0.0758, 0.2303], ["N", "2i", 0.362, 0.0758, 0.3264], ["N", "2i", 0.506, 0.5187, 0.1934], ["H", "2i", -0.0055, 0.332, 0.5116], ["H", "2i", 0.0502, 0.7849, 0.6474], ["H", "2i", 0.0257, 0.0139, 0.6372], ["H", "2i", 0.0467, 0.2498, 0.8067], ["H", "2i", 0.1823, 0.2411, 0.4603], ["H", "2i", 0.1541, 0.427, 0.7365], ["H", "2i", 0.1726, 0.4735, 0.1238], ["H", "2i", 0.2598, 0.5741, 0.3932], ["H", "2i", 0.2946, 0.017, 0.6943], ["H", "2i", 0.2548, 0.6546, 0.0536], ["H", "2i", 0.2809, 0.349, 0.1852], ["H", "2i", 0.2618, 0.0626, 0.5705], ["H", "2i", 0.3371, 0.9202, 0.4121], ["H", "2i", 0.2951, 0.6456, 0.621], ["H", "2i", 0.4345, 0.6452, 0.8055]], "relaxed_in": "r²SCAN+rVV10", "starting_structure": "a measured one from the Crystallography Open Database"}, "ground_state": {"method": "r²SCAN+rVV10", "program": "dft", "energy_above_hull_meV_per_atom": 272, "band_gap_eV": 0.88, "magnetic_order": "ferromagnetic", "kind_of_order_is_decided_in_this_method": false}, "notes_on_the_results": {"notes": ["Both edges belong to the majority spin.", "The remaining notes are on the crystal's structure and ground state.", "Its volume ends 7% smaller than in the measured structure from which it began. The calculation leaves out thermal and zero-point expansion.", "The magnetic order is undecided, since the lowest states are too close to rank with confidence."]}, "run_times": {"this_property": ["HSE06 single point with band energies (80 atoms, 12 k-points, bands at 5 k-points, spin-polarised): 2.5 min on 32 vCPUs (AMD EPYC)."]}}